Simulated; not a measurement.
{"formula": "Sc3Pd4", "space_group": "R-3", "property": "relaxed structure and formation energy", "method": {"name": "r²SCAN", "program": "dft", "known_error": "On alloys and other crystals with few anions or none in our tests, it missed measured formation enthalpies by 0.05 eV per atom and volumes by 1.5% on average. Its competing phases and elements may have used any of our builds. Put on one zero, their energies agreed within 0.13 meV per atom in nine of ten, but about one magnetic run in fifty ended in another state."}, "notes": ["A learned potential took the relaxation's first steps, and DFT finished it. No distortion of lower symmetry was looked for, except any that an order of spins or orbitals brings, so the crystal may be unstable against one.", "The hull is built from a list of measured and predicted phases of these elements, in the same method. Most of those were relaxed by a learned potential and then loosely by DFT, which in a few left the potential's cell as it was.", "In our tests the cohesive energies of 22 transition metals missed by 0.4 eV per atom on average, and a compound carries its elements' errors in proportion.", "The states at the Fermi level are averaged over about 0.1 eV.", "A label such as Pd1 counts that element's sites, in the structure's order.", "The formation energy is relative to hcp Sc (ferromagnetic in r²SCAN, unlike the real metal; the moments lower that metal by about 40 meV per Sc atom) and fcc Pd (ferromagnetic in r²SCAN, unlike the real metal; the moments lower that metal by about 10 meV per Pd atom).", "Our list of phases has no other structure of this formula, so none was compared."], "structure": {"cell": {"a": 12.356, "c": 5.535}, "sites": [["Sc", "18f", 0.0405, 0.215, 0.2283], ["Pd", "3a", 0, 0, 0], ["Pd", "3b", 0, 0, 0.5], ["Pd", "18f", 0.0478, 0.2599, 0.7147]], "relaxed_in": "r²SCAN", "before_relaxation": {"source": "a calculated one, made by putting other elements into a structure from the Materials Project or the Crystallography Open Database and relaxing it with the learned potential PET-OMat", "space_group": "R-3", "cell": {"a": 12.419, "c": 5.582}, "sites": [["Sc", "18f", 0.0421, 0.2171, 0.2207], ["Pd", "3a", 0, 0, 0], ["Pd", "3b", 0, 0, 0.5], ["Pd", "18f", 0.0502, 0.2605, 0.7048]]}}, "values": {"formation_energy_eV_per_atom": -0.918, "energy_above_hull_meV_per_atom": 0, "cohesive_energy_eV_per_atom": 4.99, "band_gap_eV": 0.0, "states_at_fermi_level_per_eV_per_atom": 0.48, "unenhanced_sommerfeld_coefficient_mJ_per_K2_per_mol_of_atoms": 1.14, "density_g_per_cm3": 7.63, "volume_Å3_per_atom": 17.42, "magnetic_order": "none", "dimensions_of_bonding": 3, "is_polar": false, "nearest_neighbours_Å": {"Sc–Pd": 2.74, "Pd–Pd": 2.77}, "neighbours": {"Sc": "9 Pd at 2.74 to 3.15 Å and 5 Sc (1 at 3.24, 2 at 3.52 and 2 at 3.57 Å)", "Pd1": "6 Sc at 2.75 Å and 2 Pd at 2.77 Å", "Pd2": "8 Pd (2 at 2.77 and 6 at 3.19 Å) and 6 Sc at 2.87 Å", "Pd3": "7 Sc at 2.74 to 3.15 Å and 4 Pd (1 at 2.88, 2 at 2.92 and 1 at 3.19 Å)"}, "lowest_mixture_of_other_formulas": [{"formula": "Sc3Pd5", "space_group": "Cmcm", "share_of_atoms": 0.571, "formation_energy_eV_per_atom": -0.917, "structure_is_from": "OQMD"}, {"formula": "ScPd", "space_group": "Pm-3m", "share_of_atoms": 0.429, "formation_energy_eV_per_atom": -0.908, "structure_is_from": "the Materials Project"}], "energy_above_that_mixture_meV_per_atom": -5}, "notes_on_the_results": {"notes": ["No lower state came from starting with parallel spins."]}, "run_times": {"relaxation_and_ground_state": ["The learned potential PET-MAD, first guess at the structure, which DFT may not use (14 atoms): 11 s on 4 vCPUs (Intel Xeon).", "r²SCAN single point, 4 runs (14 atoms): from 10 s (135 k-points, light settings) to 28 s (432 k-points) on 4 vCPUs, summing to 72 s.", "r²SCAN single point (14 atoms, 135 k-points, spin-polarised, light settings): 3 s on one H100 GPU.", "r²SCAN relaxation (14 atoms, 175 k-points, 5 steps): 47 s on 4 vCPUs (Intel Xeon 6975P-C).", "r²SCAN single point with band energies (14 atoms, 200 k-points, bands at 197 k-points): 22 s on 16 vCPUs (Intel Xeon).", "Together these used 15 vCPU-minutes and 3 s of an H100."]}}